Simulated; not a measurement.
{"material": "amorphous AlLuO₃ on SiGe", "family": "amorphous insulators on silicon, germanium and other cubic channels", "design": {"channel": "SiGe", "host": "Lu", "guest": "Al", "share": 0.5, "nitrogen": 0}, "what": "one cell of amorphous AlLuO₃", "formula": "Al22Lu22O66", "method": "Quenched from the melt with the learned potential PET-MAD, which also gave the vibrations, and relaxed with its cell in r²SCAN (our DFT code). The gap with vibrations is from one snapshot, so its difference from the gap at rest is noisy. A gap is at Γ. It passes over one filled level for every 20 anions, and up to as many empty ones that are spread over fewer than ten atoms. The optical permittivity is from r²SCAN in VASP.", "check_against_measurements": {"summary": "This method failed its check, against internal photoemission from one group on 12 channels and photoemission from seven groups on silicon. Between channels, a change in the insulator's conduction edge over the channel's valence edge was 0.68 eV off (root mean square), where 0.5 was allowed and predicting no change gives 0.70. A change of insulator was 0.69 eV off for electrons, against 0.64, and 0.87 for holes, against 0.92. Without silica, both were about twice as far off as predicting no change. Against internal photoemission, the conduction edges of insulators other than silica lay 0.5 eV too low on silicon, on average, and 0.5 eV too high on germanium. Barriers for holes were 0.7 eV too high on average, and Al₂O₃'s and HfO₂'s on silicon 0.9 to 2.3 eV too high. Nine of the alloy channels weren't compared, SiGe among them. The channel's gap, which the barrier for electrons subtracts, is unchecked, as are the density, the permittivity and the bonds.", "properties": {}}, "caveats": ["By our own rule, a cell is partly crystallised if its cations' strongest Bragg peak is over half a perfect crystal's. Glassy ones have 0.15 to 0.4 of it, and some lie between.", "The hybrid's gaps of these glasses can miss those of real films by about 2 eV either way. Silica's is 9.9 eV against a measured 8.9 (Afanas'ev and Stesmans, 2000)."], "quench_ps": 15.0, "partly_crystallised": false, "density_g_cm3": 6.652, "optical_permittivity_zz": 3.244, "gap_ev": {"r2scan": 4.157, "hse06": 5.334, "dielectric_dependent_pbe0": 6.631, "dielectric_dependent_pbe0_with_vibrations": 6.422}, "cations": {"Al": {"anions_around": 4.364, "median_bond_angstrom": 1.791}, "Lu": {"anions_around": 6.636, "median_bond_angstrom": 2.255}}, "largest_force_left_ev_angstrom": 0.013, "structure_from_learned_potential": {"lattice_angstrom": [[11.103, 0.0, 0.0], [0.0, 11.103, 0.0], [0.0, 0.0, 11.103]], "sites_fractional": [["Al", 0.7266, 0.2031, 0.4939], ["O", 0.6685, 0.5452, 0.9304], ["O", 0.5142, 0.1563, 0.2196], ["Al", 0.8012, 0.0111, 0.6852], ["O", 0.098, 0.3145, 0.385], ["O", 0.0134, 0.6364, 0.2747], ["O", 0.1867, 0.1896, 0.1768], ["Lu", 0.7058, 0.4181, 0.2784], ["O", 0.6168, 0.7955, 0.9383], ["O", 0.0765, 0.0224, 0.0556], ["O", 0.2071, 0.8872, 0.8189], ["O", 0.9008, 0.384, 0.2623], ["O", 0.82, 0.0685, 0.1805], ["O", 0.2574, 0.6313, 0.9286], ["Lu", 0.6515, 0.7272, 0.7526], ["Al", 0.1202, 0.2262, 0.8032], ["Lu", 0.201, 0.4614, 0.0218], ["O", 0.5999, 0.3469, 0.8243], ["Al", 0.8536, 0.6662, 0.2484], ["Lu", 0.9509, 0.8845, 0.4875], ["O", 0.8103, 0.7505, 0.5814], ["Al", 0.6815, 0.2474, 0.7344], ["Al", 0.4957, 0.0739, 0.0781], ["O", 0.2498, 0.1404, 0.7622], ["Lu", 0.1377, 0.7124, 0.8078], ["O", 0.7465, 0.3223, 0.0662], ["O", 0.5493, 0.1383, 0.7235], ["O", 0.0447, 0.6955, 0.64], ["O", 0.1191, 0.8354, 0.1881], ["Lu", 0.8732, 0.628, 0.9688], ["Lu", 0.4091, 0.2579, 0.8054], ["O", 0.4579, 0.2003, 0.9855], ["O", 0.5542, 0.7736, 0.5879], ["O", 0.8463, 0.9509, 0.9754], ["Al", 0.7027, 0.8971, 0.0317], ["Al", 0.3027, 0.9911, 0.743], ["O", 0.3318, 0.2816, 0.3858], ["Lu", 0.2313, 0.3705, 0.5488], ["O", 0.0011, 0.0123, 0.3468], ["O", 0.8219, 0.6098, 0.7794], ["O", 0.965, 0.2494, 0.0949], ["Lu", 0.5631, 0.3628, 0.0115], ["Al", 0.217, 0.3051, 0.2787], ["O", 0.2367, 0.5568, 0.6958], ["O", 0.7969, 0.7652, 0.1111], ["Al", 0.9245, 0.3459, 0.6389], ["Al", 0.4379, 0.671, 0.608], ["Lu", 0.9394, 0.9172, 0.175], ["Lu", 0.5405, 0.9799, 0.5637], ["O", 0.8837, 0.2489, 0.5206], ["Al", 0.0946, 0.1824, 0.0383], ["O", 0.4395, 0.7076, 0.0916], ["O", 0.0065, 0.1483, 0.8788], ["Lu", 0.8231, 0.1494, 0.9938], ["Al", 0.8972, 0.6338, 0.6409], ["Al", 0.8943, 0.3968, 0.1027], ["O", 0.0809, 0.3153, 0.6792], ["Al", 0.5863, 0.0222, 0.8252], ["O", 0.3348, 0.9752, 0.589], ["O", 0.5813, 0.8974, 0.3937], ["O", 0.3749, 0.961, 0.0825], ["O", 0.3203, 0.9377, 0.3469], ["O", 0.4398, 0.9557, 0.8183], ["O", 0.5992, 0.9266, 0.1547], ["O", 0.559, 0.1366, 0.4527], ["O", 0.445, 0.6708, 0.7735], ["O", 0.2608, 0.4356, 0.1986], ["O", 0.7412, 0.2267, 0.3384], ["O", 0.6558, 0.308, 0.5885], ["O", 0.9465, 0.9541, 0.6829], ["O", 0.8436, 0.8114, 0.3348], ["O", 0.6212, 0.535, 0.6633], ["Lu", 0.0117, 0.9523, 0.8751], ["O", 0.5657, 0.6693, 0.2914], ["Lu", 0.4515, 0.8249, 0.2503], ["Lu", 0.4153, 0.5346, 0.305], ["Lu", 0.663, 0.0444, 0.2954], ["O", 0.9992, 0.4863, 0.0135], ["O", 0.1753, 0.2879, 0.9412], ["Lu", 0.2191, 0.9971, 0.1941], ["Lu", 0.3957, 0.8072, 0.944], ["O", 0.7529, 0.0438, 0.5359], ["O", 0.8155, 0.3576, 0.7558], ["O", 0.3032, 0.7455, 0.5715], ["O", 0.7705, 0.1269, 0.7899], ["O", 0.1274, 0.7992, 0.4464], ["O", 0.404, 0.3574, 0.6369], ["O", 0.8036, 0.5463, 0.1389], ["Al", 0.4821, 0.237, 0.3593], ["Al", 0.2712, 0.875, 0.4809], ["O", 0.3009, 0.6902, 0.3022], ["O", 0.7901, 0.5749, 0.37], ["Lu", 0.9893, 0.4839, 0.394], ["O", 0.1695, 0.5308, 0.4615], ["Al", 0.7059, 0.4749, 0.7884], ["O", 0.6724, 0.9242, 0.7306], ["Al", 0.177, 0.6485, 0.5619], ["Al", 0.1471, 0.7257, 0.2951], ["Lu", 0.9374, 0.1961, 0.3128], ["Al", 0.537, 0.4246, 0.5632], ["O", 0.5466, 0.3831, 0.3938], ["O", 0.4445, 0.5523, 0.5053], ["O", 0.9276, 0.4929, 0.5775], ["O", 0.9988, 0.7587, 0.9154], ["Al", 0.3459, 0.5533, 0.8149], ["O", 0.5474, 0.4708, 0.1646], ["O", 0.6304, 0.0459, 0.9758], ["Lu", 0.6154, 0.6434, 0.0919], ["Lu", 0.679, 0.7318, 0.4363], ["O", 0.3779, 0.4299, 0.9045]]}, "structure_after_r2scan": {"lattice_angstrom": [[10.86, -0.126, 0.17], [-0.126, 11.344, -0.109], [0.17, -0.109, 11.147]], "sites_fractional": [["Al", 0.7203, 0.2046, 0.4908], ["O", 0.6723, 0.5432, 0.9377], ["O", 0.5128, 0.1521, 0.2169], ["Al", 0.7987, 0.0236, 0.6877], ["O", 0.099, 0.3034, 0.3714], ["O", 0.0241, 0.628, 0.2816], ["O", 0.2024, 0.1858, 0.1599], ["Lu", 0.7059, 0.4205, 0.2806], ["O", 0.6171, 0.7938, 0.9337], ["O", 0.0766, 0.0203, 0.0517], ["O", 0.1998, 0.8924, 0.816], ["O", 0.904, 0.3826, 0.2617], ["O", 0.8251, 0.0703, 0.1806], ["O", 0.2592, 0.6422, 0.9391], ["Lu", 0.6607, 0.7368, 0.7458], ["Al", 0.1132, 0.2249, 0.7977], ["Lu", 0.2063, 0.4626, 0.0235], ["O", 0.5906, 0.3556, 0.8224], ["Al", 0.866, 0.658, 0.2467], ["Lu", 0.9485, 0.9017, 0.4793], ["O", 0.8175, 0.7497, 0.5818], ["Al", 0.674, 0.2557, 0.7341], ["Al", 0.4717, 0.0937, 0.0733], ["O", 0.2442, 0.141, 0.7498], ["Lu", 0.1448, 0.7147, 0.8086], ["O", 0.7492, 0.3192, 0.0634], ["O", 0.5383, 0.1476, 0.726], ["O", 0.0579, 0.6725, 0.6427], ["O", 0.1139, 0.8337, 0.1876], ["Lu", 0.8775, 0.6181, 0.9662], ["Lu", 0.3965, 0.271, 0.8085], ["O", 0.4501, 0.216, 0.9857], ["O", 0.5583, 0.7775, 0.5868], ["O", 0.8371, 0.9516, 0.9742], ["Al", 0.6868, 0.9074, 0.0177], ["Al", 0.3013, 0.9948, 0.7453], ["O", 0.3274, 0.2549, 0.377], ["Lu", 0.228, 0.3281, 0.5377], ["O", 0.0144, 0.0209, 0.3337], ["O", 0.8204, 0.6094, 0.7739], ["O", 0.9743, 0.2508, 0.0939], ["Lu", 0.5671, 0.3756, 0.013], ["Al", 0.2245, 0.2966, 0.267], ["O", 0.2486, 0.5536, 0.7168], ["O", 0.8237, 0.7448, 0.1132], ["Al", 0.9188, 0.3487, 0.6319], ["Al", 0.4416, 0.6731, 0.6118], ["Lu", 0.9313, 0.9098, 0.1641], ["Lu", 0.5409, 0.98, 0.564], ["O", 0.8815, 0.252, 0.513], ["Al", 0.103, 0.1772, 0.0318], ["O", 0.4412, 0.7137, 0.0944], ["O", 0.0034, 0.1449, 0.8807], ["Lu", 0.8257, 0.1509, 0.9987], ["Al", 0.9016, 0.6313, 0.6348], ["Al", 0.8994, 0.3952, 0.1019], ["O", 0.0722, 0.3078, 0.6747], ["Al", 0.5817, 0.0388, 0.8258], ["O", 0.3358, 0.9622, 0.5937], ["O", 0.5844, 0.9009, 0.3946], ["O", 0.3754, 0.9648, 0.0944], ["O", 0.3158, 0.933, 0.3538], ["O", 0.4335, 0.9666, 0.8286], ["O", 0.624, 0.8962, 0.1615], ["O", 0.5564, 0.134, 0.4524], ["O", 0.4483, 0.6855, 0.7771], ["O", 0.2641, 0.4317, 0.2001], ["O", 0.7346, 0.2271, 0.335], ["O", 0.6512, 0.3107, 0.5871], ["O", 0.944, 0.9645, 0.682], ["O", 0.8533, 0.8106, 0.3335], ["O", 0.6133, 0.5371, 0.6673], ["Lu", 0.0093, 0.949, 0.8703], ["O", 0.5598, 0.6751, 0.2964], ["Lu", 0.4492, 0.8274, 0.253], ["Lu", 0.4119, 0.5402, 0.3138], ["Lu", 0.6584, 0.0427, 0.2866], ["O", 0.0068, 0.4816, 0.0075], ["O", 0.1827, 0.2872, 0.9298], ["Lu", 0.2027, 0.9998, 0.2147], ["Lu", 0.3983, 0.813, 0.9516], ["O", 0.7528, 0.052, 0.5394], ["O", 0.8107, 0.3626, 0.7525], ["O", 0.2983, 0.7327, 0.5708], ["O", 0.7558, 0.1348, 0.7968], ["O", 0.1165, 0.8146, 0.4451], ["O", 0.3956, 0.3515, 0.6305], ["O", 0.8115, 0.5354, 0.1392], ["Al", 0.485, 0.2317, 0.3591], ["Al", 0.2676, 0.8632, 0.487], ["O", 0.2958, 0.6922, 0.3114], ["O", 0.786, 0.5782, 0.3669], ["Lu", 0.0035, 0.4757, 0.3909], ["O", 0.1864, 0.4987, 0.4747], ["Al", 0.7017, 0.4817, 0.787], ["O", 0.6673, 0.9346, 0.7327], ["Al", 0.1944, 0.6094, 0.5818], ["Al", 0.1434, 0.7356, 0.2998], ["Lu", 0.9343, 0.1968, 0.3051], ["Al", 0.5322, 0.4261, 0.5641], ["O", 0.5382, 0.3797, 0.395], ["O", 0.45, 0.5553, 0.5088], ["O", 0.9237, 0.4905, 0.5683], ["O", 0.9919, 0.76, 0.9053], ["Al", 0.3567, 0.5663, 0.8302], ["O", 0.55, 0.4784, 0.1708], ["O", 0.6125, 0.0465, 0.9837], ["Lu", 0.6211, 0.6536, 0.101], ["Lu", 0.6832, 0.7364, 0.4316], ["O", 0.3826, 0.4431, 0.9131]]}, "run_times": ["r²SCAN and HSE06 on the channel's crystal in our DFT code (8 atoms): 40 s on 16 vCPUs (AMD EPYC).", "melt, quench and vibrations of the glass with PET-MAD, 6 runs (110 atoms): 2,992 to 3,443 s each on 4 vCPUs (AMD EPYC).", "r²SCAN relaxation of the glass in our DFT code, 6 runs (110 atoms): 153 to 963 s each on 16 vCPUs (AMD EPYC, Intel Xeon).", "levels of the glass in our DFT code, once with HSE06 and twice with dielectric-dependent PBE0, 6 runs (110 atoms): 305 to 1,086 s each on 16 vCPUs (AMD EPYC, Intel Xeon).", "melt and quench of the insulator on the channel with PET-MAD, 10 runs (234 atoms): 744 to 1,373 s each on 16 vCPUs (AMD EPYC, Intel Xeon).", "r²SCAN relaxation of the stack in our DFT code, 10 runs (234 atoms): 183 to 507 s each on 16 vCPUs (AMD EPYC, Intel Xeon)."]}